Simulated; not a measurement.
{"formula": "CsAgMoCl6", "space_group": "P312", "property": "magnetocrystalline anisotropy and orbital moments", "method": {"name": "r²SCAN with spin–orbit coupling, by second variation with a local stand-in for r²SCAN's exchange–correlation kernel in the spins' response", "program": "dft", "known_error": "On insulators with first-row d³ or high-spin d⁵ ions in our tests, it missed the measured anisotropy by up to 0.35 meV per magnetic atom."}, "notes": ["These values belong to the calculated collinear order, which may well not be the real one, and another order would have others.", "The finest k-mesh has 1,440 points, with 163 empty bands and a smearing of 0.1 eV.", "The remaining notes are on the crystal's structure and ground state.", "r²SCAN+U+rVV10 can choose the wrong magnetic order, or give one to a crystal that really has none."], "caution": "Some of these results are doubtful; see the notes after them.", "values": {"anisotropy_constant_MJ_per_m3": null}, "structure": {"cell": {"a": 6.689, "c": 7.595}, "sites": [["Cs", "1a", 0, 0, 0], ["Ag", "1d", "1/3", "2/3", 0.5], ["Mo", "1f", "2/3", "1/3", 0.5], ["Cl", "6l", 0.3792, 0.0354, 0.6839]], "relaxed_in": "r²SCAN+U+rVV10 (U = 2.7 eV on Mo)", "starting_structure": "a calculated one from the Alexandria database"}, "ground_state": {"method": "r²SCAN+U+rVV10", "program": "dft", "energy_above_hull_meV_per_atom": 92, "magnetic_order": "ferromagnetic", "kind_of_order_is_decided_in_this_method": false}, "notes_on_the_results": {"notes": ["None of the figures below is given as a value, since r²SCAN loses the gap that the crystal has in its ground state.", "Spin–orbit coupling is added to the collinear state by second variation. In r²SCAN the spin moments within atomic spheres are Ag −0.04, Mo 1.47 μB. This calculation leaves out the U, so its moments and gap differ from the ground state's. The net spin moment gives μ₀M = 0.08 T.", "The spins come out lying in the plane at right angles to c. Along c they cost 2.07 meV per magnetic atom more, so K = −1.13 MJ/m³, to within about 0.15 from the k-points and their smearing.", "Orbital moments within atomic spheres, in second variation, with the spins along c and then along [1 −1 0], and positive where parallel to the atom's spin: Ag 0.010 and 0.005; Mo −0.067 and −0.130 μB.", "The remaining notes are on the crystal's structure and ground state.", "The magnetic order is undecided, since the lowest states are too close to rank with confidence.", "The gap in r²SCAN+U+rVV10 may be too narrow, but a U on Mo or W can also open a gap in a crystal that is really a metal."]}, "run_times": {"this_property": ["r²SCAN single point with force-theorem magnetic anisotropy (9 atoms, 4×4×4 k-mesh, spin-polarised): 4.9 min on 4 vCPUs (Intel Xeon).", "r²SCAN single point with force-theorem magnetic anisotropy, 2 runs (9 atoms, 180 k-points, spin-polarised): 2.7 min and 6.0 min (1,440-point k-mesh for the non-self-consistent bands) on 16 vCPUs (Intel Xeon).", "pymatgen, Ewald sums of magnetic dipoles: 1 s on 4 vCPUs (Intel Xeon).", "Together these used 2.6 vCPU-hours."]}}